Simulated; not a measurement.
{"formula": "MgTaMn4", "space_group": "F-43m", "property": "altermagnetism and spin splitting", "method": {"name": "r²SCAN", "program": "dft", "known_error": "Its classing of a given order agreed with a second analysis for all 137 antiferromagnets in our tests, so it is as sure as the calculated order and structure."}, "notes": ["The values leave out spin–orbit coupling.", "The remaining notes are on the crystal's structure and ground state.", "r²SCAN can give a metal moments that are too large, or that the real one lacks, and can choose the wrong order."], "caution": "The crystal's structure or ground state is in some doubt; see the notes after the results.", "structure": {"cell": {"a": 6.985}, "sites": [["Mg", "4a", 0, 0, 0], ["Ta", "4c", 0.25, 0.25, 0.25], ["Mn", "16e", 0.6257, 0.6257, 0.6257]], "relaxed_in": "r²SCAN", "starting_structure": "a calculated one from the Alexandria database"}, "values": {"is_altermagnet": false, "largest_spin_moment_within_a_sphere_μB": 2.63, "best_other_order_less_best_altermagnet_meV_per_magnetic_atom": -41}, "ground_state": {"method": "r²SCAN", "program": "dft", "energy_above_hull_meV_per_atom": 136, "magnetic_order": "antiferromagnetic"}, "notes_on_the_results": {"notes": ["In the calculated order, spins are opposed in 2/3 of the Mn–Mn pairs at 2.46 Å and in none at 2.48 Å. The real crystal's pattern can be another.", "It isn't an altermagnet, since a translation takes one spin's atoms to the other's, which makes the two spins' bands the same at every k-point. Of the orders that were searched, the best altermagnet lies 41 meV per Mn higher. That compares the best order of each sort on the structure and k-points of the search's rougher runs, and so leaves out what each gains by relaxing.", "The remaining notes are on the crystal's structure and ground state.", "In its magnetic order, a distortion strains the crystal by up to 0.6% and shifts atoms by up to 0.03 Å, which is averaged out in the structure that is given."]}}